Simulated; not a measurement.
{"formula": "Ni2PtCu", "space_group": "I4/mmm", "property": "magnetic ground state among collinear orders", "method": {"name": "r²SCAN", "program": "dft", "known_error": "On metals of V to Ni other than oxides and halides in our tests, it told rightly whether a magnet has a net moment or is an antiferromagnet in 82 of 96, made strong magnets' net moments 14% too large on average, and gave moments to 13 of 22 that have no magnetic order. Its competing phases and elements may have used any of our builds. Put on one zero, their energies agreed within 0.13 meV per atom in nine of ten, but about one magnetic run in fifty ended in another state."}, "notes": ["The moments are spins alone, and a site's is that within a sphere whose radius is about 0.4 of its atom's shortest bond.", "The values with spin–orbit coupling rest on a further run, with no atom moved and the spins started along c. All the others leave it out.", "Moments that are too large can reverse the polarisation's sign, as they do in iron.", "In our tests r²SCAN made most magnetic metals' net moments too large, a few by over half. A weak moment can be several times too large, and even a large one may not be real."], "caution": "Some of these results are doubtful; see the notes after them.", "values": {"magnetic_order": "ferromagnetic", "kind_of_order_is_decided_in_this_method": true, "net_moment_μB_per_formula_unit": 1.72, "magnetisation_T": 0.42, "site_moments_μB": {"Ni": 0.77, "Pt": 0.3}, "spin_polarisation_at_fermi_level_percent": -59, "with_spin_orbit": {"sizes_of_spin_moments_μB": {"Ni": 0.75, "Pt": 0.29}, "net_spin_moment_μB_per_formula_unit": 1.67}, "without_it_on_the_same_k_points": {"sizes_of_spin_moments_μB": {"Ni": 0.77, "Pt": 0.3}, "net_spin_moment_μB_per_formula_unit": 1.74}, "list_of_orders": [{"order": "parallel spins", "energy_meV_per_magnetic_atom": 0}, {"order": "spins opposed in 1/4 of the Ni–Pt pairs at 2.57 Å, 1/4 of the Ni–Ni pairs at 2.58 Å and half at 3.62 Å (0.2 μB on Pt)", "energy_meV_per_magnetic_atom": 38}, {"order": "spins opposed in half of the Ni–Ni pairs at 2.58 Å and all at 3.62 Å (no moment on Pt)", "energy_meV_per_magnetic_atom": 66}]}, "structure": {"cell": {"a": 3.651, "c": 7.237}, "sites": [["Ni", "4d", 0, 0.5, 0.25], ["Pt", "2a", 0, 0, 0], ["Cu", "2b", 0, 0, 0.5]], "relaxed_in": "r²SCAN", "starting_structure": "a calculated one from the Alexandria database"}, "ground_state": {"method": "r²SCAN", "program": "dft", "energy_above_hull_meV_per_atom": 44}, "notes_on_the_results": {"notes": ["By their coarse meshes of k-points, the list's energies can be several meV off.", "The polarisation is averaged over about 0.1 eV, and is negative since it favours the minority spin.", "This is the lowest state found from 11 collinear starts. The list's distances and energies, per Ni, are from rougher runs with fewer k-points, on the structure relaxed from parallel spins. With the two compared states relaxed and with the full k-points, the best other state of short period (spins opposed in half of the Ni–Ni pairs at 2.58 Å and all at 3.62 Å) lies 64 meV per Ni higher. An order that turns over less often, as with two layers up and two down, or unevenly, as with one spin in four, lies closer to parallel spins, at +38 meV per Ni with the full k-points, but isn't counted as the best other state. The list leaves out further states, from +70 up."]}}